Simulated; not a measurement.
{"formula": "Sc4CoIr2", "space_group": "R-3m", "property": "orbital make-up of the electronic states", "method": {"name": "r²SCAN, with Löwdin's projections of the states", "program": "our DFT code", "known_error": "In our tests on 61 crystals, our DFT code and VASP agreed within 0.05 eV on a centre and 1 point on a share nine times in ten, but another choice of orbitals often changes a share by 10 to 60% of itself, and typically moves a centre by 0.1 eV, or by 0.3 for an early metal's d and 0.7 for a metal's p."}, "notes": ["Our DFT code projects the states on free atoms' orbitals, made orthogonal by Löwdin's method, and our own script averages over energy, so counts and shares are approximate.", "A shell's centre is the mean energy of the middle 80% of its filled states, over all its element's atoms, and its marks are the means around their 10% and 90% points. Its count includes its share of the bonds, so a formally empty shell has one too.", "Energies are from the Fermi level, and states are counted down to −12 eV, or −17 for Sc 3d. A shell may have gaps between its marks, so its centre is a mean and needn't be a level. Weight in a distant band can pull a mark far out, and the centre too.", "Densities of states are of both spins, and are converged to about 5%, except beside narrow peaks and in dips. Those at the Fermi level are averaged over about 0.1 eV, so beside a steep edge they take in its tail.", "The rest of the states lies in shells that aren't named, such as most elements' outer s, or in no orbital, as between the atoms. Most metals' empty p shells aren't projected on, so their neighbours' counts and shares take in part of that weight.", "The d shell of Sc is wide enough to take in part of the neighbours' states, so its weight in the filled states and at the Fermi level can be too high.", "These states are calculated without spin–orbit coupling, which would split Ir 5d.", "The remaining notes are on the crystal's structure and ground state.", "r²SCAN puts the magnetic metals Cr, Fe and Co too low in energy beside many of their compounds, so one that has been made can seem unstable, most of all where that element is among its competing phases.", "r²SCAN can give a metal moments that are too large, or that the real one lacks, and can choose the wrong order."], "caution": "The crystal's structure or ground state is in some doubt; see the notes after the results.", "structure": {"cell": {"a": 4.502, "c": 21.918}, "sites": [["Sc", "6c", 0, 0, 0.126], ["Sc", "6c", 0, 0, 0.3768], ["Co", "3a", 0, 0, 0], ["Ir", "6c", 0, 0, 0.252]], "relaxed_in": "r²SCAN", "starting_structure": "a calculated one from the Alexandria database"}, "values": {"filled_shells": {"Sc 3d": {"electrons_per_atom": 1.9, "centre_eV": -2.04, "lower_mark_eV": -3.8, "upper_mark_eV": -0.2}, "Co 3d": {"electrons_per_atom": 7.9, "centre_eV": -1.57, "lower_mark_eV": -3.2, "upper_mark_eV": -0.7}, "Ir 5d": {"electrons_per_atom": 8.2, "centre_eV": -2.82, "lower_mark_eV": -3.5, "upper_mark_eV": -1.7}}, "states_at_the_fermi_level_per_eV_per_atom": 0.56, "mean_states_per_eV_per_atom_in_ranges_from_the_fermi_level": {"−1.5 to 0 eV": 0.88, "−0.3 to 0 eV": 0.94, "0 to 0.3 eV": 0.49, "0 to 1.5 eV": 0.54}, "shares_at_the_fermi_level_percent": {"Sc 3d": 54, "Co 3d": 11, "Ir 5d": 7, "the rest": 28}, "states_at_the_fermi_level_per_eV_per_atom_of_its_element": {"Sc 3d": 0.52, "Co 3d": 0.44, "Ir 5d": 0.13}}, "ground_state": {"method": "r²SCAN", "program": "our DFT code", "energy_above_hull_meV_per_atom": 50, "magnetic_order": "antiferromagnetic"}, "notes_on_the_results": {"notes": ["Within 1.5 eV of the Fermi level the density of states, per eV and atom and averaged over about 0.1 eV, is highest (1.52) at −0.95 eV. It stays above half of that from −1.93 to −0.78 eV, which reaches beyond those 1.5 eV. Within 1.5 eV of the Fermi level it is lowest (0.30) at −0.60 eV.", "The remaining notes are on the crystal's structure and ground state.", "In its magnetic order, a distortion strains the crystal by up to 0.5%, which is averaged out in the structure that is given.", "Spin–orbit coupling takes the ground state's density of states at the Fermi level from 0.56 to 0.67 per eV per atom."]}, "run_times": {"this_property": ["Our DFT code, r²SCAN single point with density of states, 2 runs (14 atoms, 200 k-points, 1,215-point k-mesh for the density of states, spin-polarised): 86 s to 1.7 min each on 16 vCPUs (AMD EPYC)."]}}